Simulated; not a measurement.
{"formula": "Sr(HSeO3)2", "space_group": "P-1", "property": "effective masses", "method": {"name": "r²SCAN+rVV10 without spin–orbit coupling or phonons, as the bare bands' conductivity masses, averaged over each edge's carriers at 300 K", "program": "The DFT code and BoltzTraP2 26.3.1"}, "notes": ["A carrier's mass is the harmonic mean over directions.", "The distance to the next band is the least at one k-point, among the states within 0.1 eV of the edge.", "Coordinates of k are in the reciprocal axes of the conventional cell.", "The remaining notes are on the crystal's structure and ground state.", "The gap in r²SCAN+rVV10 is typically 20 to 30% too narrow, by our tests."], "caution": "Some of these results are doubtful; see the notes after them.", "values": {"electron_mass_mₑ": 5.0, "electron_masses_by_direction_mₑ": {"at 7° from [110]": 2.9, "at 9° from the normal to the ab plane": 6.0, "at 11° from [1−10]": 11}, "electron_mass_within_layers_mₑ": 4.6, "electron_density_of_states_mass_mₑ": 8.8, "effective_density_of_conduction_states_at_300_K_per_cm3": 6.6e+20, "conduction_bottom_at": "near k = (−0.38, 0.61, 0.24)", "distance_to_the_next_conduction_band_eV": 0.0, "hole_mass_mₑ": 3.4, "hole_masses_by_direction_mₑ": {"at 11° from [10−1]": 2.2, "at 12° from [101]": 3.8, "at 13° from the normal to the ac plane": 5.9}, "hole_mass_within_layers_mₑ": 3.6, "hole_density_of_states_mass_mₑ": 3.2, "effective_density_of_valence_states_at_300_K_per_cm3": 1.5e+20, "valence_top_at": "Γ", "distance_to_the_next_valence_band_eV": 0.13}, "structure": {"cell": {"a": 5.866, "b": 7.249, "c": 7.609, "alpha": 96.45, "beta": 104.37, "gamma": 106.39}, "sites": [["Sr", "2i", 0.166, 0.2817, 0.4469], ["H", "2i", 0.2461, 0.0359, 0.9465], ["H", "2i", 0.4385, 0.0454, 0.6909], ["Se", "2i", 0.1494, 0.7583, 0.2256], ["Se", "2i", 0.4272, 0.7013, 0.8617], ["O", "2i", 0.0516, 0.5579, 0.311], ["O", "2i", 0.0624, 0.9169, 0.3476], ["O", "2i", 0.2591, 0.1329, 0.0545], ["O", "2i", 0.2811, 0.8588, 0.7821], ["O", "2i", 0.4726, 0.5853, 0.6798], ["O", "2i", 0.4794, 0.8291, 0.3431]], "relaxed_in": "r²SCAN+rVV10", "starting_structure": "a calculated one from the Materials Project"}, "ground_state": {"method": "r²SCAN+rVV10", "program": "dft", "energy_above_hull_meV_per_atom": 0, "magnetic_order": "none"}, "notes_on_the_results": {"on_the_method": {"known_error": "We have no test on bands as narrow as its electrons' and holes', whose masses depend strongly on the functional, and whose real carriers often hop as small polarons."}}, "run_times": {"this_property": ["r²SCAN+rVV10 single point with band energies, 6 runs (22 atoms, 36 k-points): from 6 s (bands at 1 k-point) to 24 s (bands at 320 k-points) on 16 vCPUs (AMD EPYC), summing to 1.7 min.", "BoltzTraP2, band interpolation and Boltzmann transport (22 atoms, 7 bands, 592 irreducible k-points): 9 s on 4 vCPUs (Intel Xeon).", "Together these used 28 vCPU-minutes."]}}